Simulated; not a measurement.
{"formula": "BaThBr6", "space_group": "Pmma", "property": "spin–orbit splittings at the band edges", "method": {"name": "r²SCAN with spin–orbit coupling", "program": "dft", "known_error": "In our tests on 11 semiconductors with no atom heavier than tellurium, r²SCAN's split-off energies were typically 5% under the measured ones (in Carrier and Wei, arXiv:cond-mat/0403409), while its gaps are usually too narrow, and its spin splittings have had only one test against measurement (Sakano et al., arXiv:1205.3005)."}, "notes": ["The bands, and so the gap, were made self-consistent with spin–orbit coupling, with no atom moved.", "The crystal has an inversion, which with time reversal keeps every level twofold, so no band's spins are split.", "Coordinates of k are in the reciprocal axes of the conventional cell.", "The remaining notes are on the crystal's structure and ground state.", "The gap of a halide in r²SCAN+rVV10 is typically 25 to 35% too narrow, by our tests.", "With spin–orbit coupling a gap in r²SCAN+rVV10 is usually too narrow, so it needn't be nearer the real one than the gap without."], "values": {"r²SCAN_gap_without_the_coupling_eV": 2.96, "r²SCAN_gap_with_the_coupling_eV": 2.8, "valence_top_at": "Γ", "conduction_bottom_at": "zone-boundary point k = (0, 0.5, 0)", "valence_spin_splitting_meV": 0, "valence_spin_splitting_coefficient_α_eV_Å": 0, "conduction_spin_splitting_meV": 0, "conduction_spin_splitting_coefficient_α_eV_Å": 0}, "structure": {"cell": {"a": 9.434, "b": 4.545, "c": 11.584}, "sites": [["Ba", "2e", 0.25, 0, 0.2472], ["Th", "2f", 0.25, 0.5, 0.7682], ["Br", "2e", 0.25, 0, 0.5899], ["Br", "2f", 0.25, 0.5, 0.0405], ["Br", "4i", 0.0717, 0, 0.8622], ["Br", "4j", 0.0366, 0.5, 0.3497]], "relaxed_in": "r²SCAN+rVV10", "starting_structure": "a calculated one from the Materials Project"}, "ground_state": {"method": "r²SCAN+rVV10", "program": "dft", "energy_above_hull_meV_per_atom": 45, "magnetic_order": "none"}, "notes_on_the_results": {"notes": ["Without the coupling, neither edge is a threefold level that lies clear of the other bands, so no split-off energy is given."]}, "run_times": {"this_property": ["r²SCAN single point, 2 runs (16 atoms): 12 s (20 k-points) and 25 s (84 k-points) on 4 vCPUs (AMD EPYC).", "r²SCAN single point with band energies, 2 runs (16 atoms, 20 k-points): 8 s (bands at 26 k-points) and 18 s (bands at 55 k-points) on 16 vCPUs (AMD EPYC).", "r²SCAN+SOC single point with band energies (16 atoms, 20 k-points, with a search for the band edges over many further k-points): 33 s on 16 vCPUs (AMD EPYC).", "Together these used 18 vCPU-minutes."]}}